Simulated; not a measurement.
{"formula": "SrMgCo(PO4)2", "space_group": "P-1", "property": "phonon spectrum", "method": {"name": "harmonic phonons by finite displacements in r²SCAN+U", "program": "The DFT code for the forces and phonopy 4.13 for the interpolation, with our own scripts for the force constants and sums", "known_error": "In our tests of r²SCAN on magnetic insulators, mostly with a U, the highest optical frequency at Γ, without any longitudinal shift, was typically 1% from the measured one and at worst 35% (17 crystals), and the entropy, which lacks the spins' part, up to 22% too low (4)."}, "notes": ["The force constants are from frozen waves at 8 distinct wavevectors, on a superlattice that is at least 11 Å across.", "The LO–TO splitting is from Born charges and ε∞ found by perturbation theory with PBEsol+U, on the crystal as relaxed in PBEsol+U, with a U of 3.32 eV on Co, so the longitudinal modes and the highest frequency are less sure than the rest.", "The optical frequencies at Γ are without the shift of the longitudinal modes.", "The sums over the modes are given whether or not the crystal survives to each temperature, and leave out anharmonicity, thermal expansion and the spins' part.", "An instability between the calculated wavevectors could be missed, as could a weak one to a uniform strain.", "The Debye temperature is that of a Debye spectrum with the same mean frequency, and can lie far from the usual one, which rests on the sound waves.", "The dispersion's lines are in the reciprocal axes of the conventional cell, and run from Γ up to the wave that doubles the primitive cell. A point with * is interpolated, which is least sure for the lowest branches, and can make a real mode imaginary. At ζ = 0 the longitudinal modes have their shift for that direction.", "Wavevectors q are in the reciprocal axes of the conventional cell.", "The remaining notes are on the crystal's structure and ground state.", "In our tests on oxides, the gap in r²SCAN with a U missed measured ones by 0.5 eV on average, and was about as often too wide as too narrow.", "r²SCAN+U can choose the wrong magnetic order, or give one to a crystal that really has none."], "values": {"has_imaginary_modes": false, "highest_frequency_cm-1": 1164, "optical_frequencies_at_gamma_cm-1": [80, 97, 114, 118, 125, 127, 128, 141, 153, 153, 156, 163, 170, 176, 181, 183, 194, 198, 203, 211, 218, 221, 227, 232, 239, 241, 254, 260, 269, 271, 278, 298, 300, 335, 340, 344, 352, 369, 370, 430, 442, 452, 454, 467, 483, 486, 500, 549, 560, 560, 569, 573, 580, 586, 592, 606, 610, 641, 645, 920, 924, 943, 952, 959, 964, 968, 985, 996, 1013, 1057, 1058, 1080, 1083, 1102, 1150], "highest_longitudinal_frequency_at_gamma_cm-1": 1164, "frequencies_at_zone_boundary_cm-1": {"q = (1/2, 1/2, 0)": [24, 79, 79, 94, 106, 109, 117, 121, 127, 139, 143, 144, 149, 164, 179, 180, 187, 190, 192, 197, 198, 208, 216, 218, 218, 234, 239, 243, 254, 260, 263, 274, 282, 290, 320, 327, 335, 338, 346, 347, 396, 396, 431, 438, 444, 461, 468, 475, 481, 491, 547, 557, 562, 565, 571, 575, 584, 599, 608, 616, 645, 649, 920, 923, 937, 958, 961, 965, 974, 987, 992, 1017, 1071, 1087, 1098, 1114, 1117, 1142], "q = (1/2, 1/2, 1/2)": [24, 72, 80, 95, 104, 114, 125, 126, 129, 130, 140, 143, 150, 154, 175, 182, 186, 191, 198, 200, 204, 204, 216, 217, 225, 234, 237, 248, 254, 255, 262, 272, 284, 284, 313, 325, 336, 336, 348, 352, 396, 398, 432, 443, 444, 461, 465, 468, 487, 489, 548, 558, 562, 568, 568, 575, 584, 602, 608, 614, 646, 646, 920, 922, 937, 959, 960, 962, 972, 980, 999, 1015, 1074, 1092, 1098, 1102, 1122, 1143], "q = (0, 1/2, 0)": [44, 77, 89, 91, 97, 104, 105, 112, 124, 128, 134, 142, 144, 148, 148, 161, 170, 174, 181, 191, 202, 205, 218, 220, 225, 228, 232, 246, 250, 260, 268, 270, 291, 292, 312, 315, 341, 347, 356, 359, 371, 375, 433, 446, 446, 459, 460, 477, 487, 492, 546, 558, 571, 572, 579, 584, 591, 595, 607, 618, 641, 645, 922, 923, 941, 958, 964, 964, 976, 988, 998, 1031, 1058, 1058, 1104, 1112, 1119, 1143], "q = (0, 0, 1/2)": [59, 66, 71, 81, 82, 110, 116, 122, 128, 130, 135, 148, 155, 156, 158, 170, 174, 178, 185, 200, 201, 203, 214, 221, 224, 227, 236, 237, 241, 260, 262, 268, 274, 278, 300, 304, 336, 341, 355, 369, 370, 370, 428, 445, 453, 453, 466, 483, 485, 499, 553, 559, 562, 572, 577, 584, 595, 597, 604, 610, 642, 646, 922, 924, 946, 954, 959, 964, 973, 996, 1011, 1024, 1055, 1060, 1077, 1086, 1152, 1156], "q = (0, 1/2, 1/2)": [65, 65, 77, 78, 96, 97, 104, 112, 119, 128, 136, 145, 145, 154, 157, 158, 174, 178, 191, 198, 199, 210, 214, 218, 219, 227, 239, 251, 254, 259, 265, 267, 291, 291, 313, 319, 336, 344, 347, 354, 371, 373, 433, 447, 451, 455, 460, 477, 487, 494, 545, 559, 569, 577, 582, 584, 585, 594, 611, 616, 641, 646, 920, 924, 940, 956, 964, 965, 974, 980, 1012, 1032, 1055, 1059, 1080, 1099, 1134, 1162], "q = (1/2, 0, 0)": [67, 91, 92, 95, 118, 118, 127, 132, 140, 144, 145, 156, 158, 165, 174, 175, 179, 183, 194, 197, 197, 205, 212, 216, 222, 229, 241, 241, 254, 254, 261, 267, 280, 291, 308, 309, 327, 335, 348, 351, 390, 401, 423, 446, 455, 463, 464, 475, 476, 478, 544, 554, 566, 570, 578, 581, 586, 590, 609, 621, 649, 650, 920, 922, 953, 953, 958, 962, 977, 983, 990, 1046, 1070, 1077, 1096, 1117, 1122, 1124], "q = (1/2, 0, 1/2)": [80, 86, 93, 107, 111, 116, 118, 129, 138, 144, 149, 150, 163, 168, 171, 175, 180, 184, 191, 191, 202, 207, 209, 216, 221, 226, 236, 240, 248, 253, 262, 274, 284, 291, 311, 312, 333, 336, 348, 348, 390, 400, 426, 440, 450, 466, 466, 471, 475, 479, 545, 556, 564, 575, 577, 579, 588, 588, 609, 621, 645, 656, 920, 923, 952, 955, 959, 961, 977, 984, 986, 1044, 1076, 1076, 1092, 1098, 1133, 1134]}, "dispersion_cm-1": {"(ζ, 0, 0)": {"ζ = 0": [0, 0, 0, 80, 101, 114, 120, 125, 128, 135, 141, 153, 155, 156, 163, 174, 176, 181, 183, 194, 198, 208, 216, 218, 221, 227, 232, 239, 251, 254, 260, 269, 278, 283, 300, 303, 336, 340, 345, 352, 370, 393, 430, 446, 452, 455, 467, 486, 487, 500, 549, 560, 560, 569, 573, 586, 592, 592, 610, 623, 641, 649, 921, 924, 943, 952, 959, 967, 985, 996, 1003, 1013, 1057, 1080, 1080, 1097, 1129, 1150], "ζ = 1/4*": [48, 54, 91, 94, 108, 113, 124, 131, 136, 142, 151, 153, 158, 160, 161, 176, 177, 180, 186, 198, 199, 204, 211, 213, 219, 226, 235, 245, 249, 251, 258, 270, 279, 280, 307, 313, 327, 331, 346, 353, 385, 401, 429, 443, 455, 457, 469, 478, 480, 491, 546, 556, 564, 571, 573, 583, 591, 593, 609, 622, 643, 651, 921, 923, 947, 953, 959, 966, 979, 986, 998, 1034, 1065, 1079, 1084, 1104, 1128, 1139], "ζ = 1/2": [67, 91, 92, 95, 118, 118, 127, 132, 140, 144, 145, 156, 158, 165, 174, 175, 179, 183, 194, 197, 197, 205, 212, 216, 222, 229, 241, 241, 254, 254, 261, 267, 280, 291, 308, 309, 327, 335, 348, 351, 390, 401, 423, 446, 455, 463, 464, 475, 476, 478, 544, 554, 566, 570, 578, 581, 586, 590, 609, 621, 649, 650, 920, 922, 953, 953, 958, 962, 977, 983, 990, 1046, 1070, 1077, 1096, 1117, 1122, 1124]}, "(0, ζ, 0)": {"ζ = 0": [0, 0, 0, 80, 97, 114, 122, 125, 128, 128, 141, 153, 154, 156, 163, 172, 179, 181, 183, 194, 198, 203, 212, 218, 221, 231, 232, 240, 248, 254, 261, 269, 278, 298, 300, 309, 340, 344, 352, 356, 370, 375, 430, 443, 452, 455, 467, 485, 486, 499, 549, 560, 569, 570, 573, 586, 592, 594, 609, 610, 641, 646, 920, 924, 943, 959, 962, 965, 984, 996, 1000, 1013, 1057, 1059, 1080, 1102, 1132, 1150], "ζ = 1/4*": [34, 49, 71, 81, 97, 109, 115, 117, 122, 131, 137, 142, 146, 152, 158, 168, 173, 175, 187, 191, 204, 206, 212, 218, 222, 229, 234, 243, 252, 260, 264, 269, 287, 294, 305, 309, 342, 344, 352, 360, 371, 375, 431, 445, 450, 455, 465, 482, 486, 495, 547, 560, 570, 572, 573, 585, 592, 595, 605, 616, 641, 645, 920, 924, 942, 958, 963, 965, 977, 992, 999, 1024, 1058, 1059, 1091, 1104, 1129, 1147], "ζ = 1/2": [44, 77, 89, 91, 97, 104, 105, 112, 124, 128, 134, 142, 144, 148, 148, 161, 170, 174, 181, 191, 202, 205, 218, 220, 225, 228, 232, 246, 250, 260, 268, 270, 291, 292, 312, 315, 341, 347, 356, 359, 371, 375, 433, 446, 446, 459, 460, 477, 487, 492, 546, 558, 571, 572, 579, 584, 591, 595, 607, 618, 641, 645, 922, 923, 941, 958, 964, 964, 976, 988, 998, 1031, 1058, 1058, 1104, 1112, 1119, 1143]}, "(0, 0, ζ)": {"ζ = 0": [0, 0, 0, 80, 97, 114, 119, 125, 128, 129, 141, 153, 155, 156, 163, 174, 180, 183, 194, 198, 200, 207, 217, 218, 221, 227, 232, 241, 244, 254, 260, 269, 272, 278, 300, 300, 340, 342, 352, 369, 370, 371, 430, 442, 452, 454, 467, 483, 486, 500, 554, 560, 561, 569, 575, 586, 592, 597, 607, 610, 641, 646, 922, 924, 943, 955, 959, 964, 971, 996, 1013, 1021, 1057, 1058, 1080, 1083, 1150, 1153], "ζ = 1/4*": [34, 37, 61, 82, 89, 105, 116, 121, 126, 134, 144, 150, 154, 158, 165, 174, 177, 182, 184, 198, 201, 203, 212, 220, 225, 226, 234, 241, 242, 257, 261, 268, 275, 276, 300, 302, 338, 340, 354, 369, 370, 371, 429, 444, 452, 454, 467, 483, 486, 499, 554, 559, 562, 571, 576, 585, 593, 597, 605, 610, 641, 646, 922, 924, 944, 955, 959, 964, 972, 996, 1012, 1022, 1056, 1059, 1078, 1085, 1151, 1154], "ζ = 1/2": [59, 66, 71, 81, 82, 110, 116, 122, 128, 130, 135, 148, 155, 156, 158, 170, 174, 178, 185, 200, 201, 203, 214, 221, 224, 227, 236, 237, 241, 260, 262, 268, 274, 278, 300, 304, 336, 341, 355, 369, 370, 370, 428, 445, 453, 453, 466, 483, 485, 499, 553, 559, 562, 572, 577, 584, 595, 597, 604, 610, 642, 646, 922, 924, 946, 954, 959, 964, 973, 996, 1011, 1024, 1055, 1060, 1077, 1086, 1152, 1156]}}, "density_of_states": {"bin_width_cm-1": 100, "percent_of_modes": [6, 20, 18, 10, 10, 10, 5, 0, 0, 11, 6, 3]}, "mean_frequency_cm-1": 460, "mean_frequency_by_element_cm-1": {"Sr": 129, "Mg": 298, "Co": 208, "P": 641, "O": 508}, "debye_temperature_of_the_mean_frequency_K": 883, "widest_gap_cm-1": 263, "branch_groups": [{"branches": 42, "range_cm-1": [0, 405], "kinetic_energy_percent": {"O": 50, "Sr": 14, "Co": 14, "Mg": 12}}, {"branches": 8, "range_cm-1": [423, 501], "kinetic_energy_percent": {"O": 87}}, {"branches": 10, "range_cm-1": [544, 625], "kinetic_energy_percent": {"O": 78, "P": 20}}, {"branches": 2, "range_cm-1": [640, 656], "kinetic_energy_percent": {"O": 77, "P": 19}}, {"branches": 2, "range_cm-1": [919, 925], "kinetic_energy_percent": {"O": 95}}, {"branches": 8, "range_cm-1": [937, 1046], "kinetic_energy_percent": {"O": 69, "P": 31}}, {"branches": 6, "range_cm-1": [1055, 1164], "kinetic_energy_percent": {"O": 58, "P": 42}}], "zero_point_energy_meV_per_atom": 85.6, "vibrational_free_energy_meV_per_atom": {"50 K": 85, "100 K": 84, "200 K": 76, "298 K": 61, "600 K": -16, "1000 K": -171}, "vibrational_entropy_J_per_K_mol_atoms": {"50 K": 1.1, "100 K": 4.3, "200 K": 11.4, "298 K": 17.4, "600 K": 31.1, "1000 K": 42.8}, "isochoric_heat_capacity_J_per_K_mol_atoms": {"50 K": 2.6, "100 K": 7.1, "200 K": 13.3, "298 K": 16.9, "600 K": 21.9, "1000 K": 23.7}, "isochoric_specific_heat_at_298_K_J_per_g_K": 0.608, "mean_on_site_force_constant_N_per_m": {"Sr": 104, "Mg": 153, "Co": 189, "P": 1005, "O": 334}, "rms_displacement_along_one_axis_at_298_K_Å": {"Sr": 0.092, "Mg": 0.11, "Co": 0.083, "P": 0.077, "O": 0.098}, "rms_displacement_along_one_axis_at_0_K_Å": {"Sr": 0.042, "Mg": 0.056, "Co": 0.042, "P": 0.041, "O": 0.058}, "rms_displacement_by_axis_at_298_K_Å": {"Sr": {"a": 0.105, "b": 0.092, "c": 0.087}, "Mg": {"a": 0.078, "b": 0.146, "c": 0.117}, "Co": {"a": 0.083, "b": 0.089, "c": 0.08}, "P": {"a": 0.068, "b": 0.088, "c": 0.078}, "O": {"a": 0.093, "b": 0.108, "c": 0.1}}}, "structure": {"cell": {"a": 5.5, "b": 6.748, "c": 9.223, "alpha": 110.5, "beta": 101.31, "gamma": 97.89}, "sites": [["Sr", "2i", 0.241, 0.199, 0.4428], ["Mg", "2i", 0.496, 0.4036, 0.1549], ["Co", "2i", 0.1348, 0.8503, 0.0568], ["P", "2i", 0.1101, 0.574, 0.2617], ["P", "2i", 0.3449, 0.0259, 0.8017], ["O", "2i", 0.1226, 0.4108, 0.0965], ["O", "2i", 0.1205, 0.9493, 0.8628], ["O", "2i", 0.1462, 0.4807, 0.7023], ["O", "2i", 0.1549, 0.8033, 0.2635], ["O", "2i", 0.2499, -0.0001, 0.6292], ["O", "2i", 0.3379, 0.5481, 0.3763], ["O", "2i", 0.4544, 0.1159, 0.1874], ["O", "2i", 0.4877, 0.2625, 0.9181]], "relaxed_in": "r²SCAN+U (U = 2.3 eV on Co)", "starting_structure": "a calculated one from the Materials Project"}, "ground_state": {"method": "r²SCAN+U", "program": "dft", "energy_above_hull_meV_per_atom": 9, "magnetic_order": "antiferromagnetic"}, "notes_on_the_results": {"notes": ["The zone's boundary is listed only where a wave doubles the cell. The softest mode there has 45% of its kinetic energy on O, 26% on Mg and 16% on P. O moves furthest.", "The forces are those of its calculated antiferromagnetic order at 0 K."]}, "run_times": {"this_property": ["r²SCAN+U single point, 352 runs (spin-polarised): from 20 s (52 atoms, 24 k-points) to 2.1 min (104 atoms, 12 k-points) on 16 vCPUs, summing to 5.8 h.", "PBEsol+U single point, 3 runs (52 atoms, spin-polarised): from 16 s (3×3×3 k-mesh) to 45 s (60 k-points) on 16 vCPUs (AMD EPYC), summing to 82 s.", "PBEsol+U search for the lowest filling of the orbitals (52 atoms, 8 k-points, spin-polarised, light settings): 2.5 min on 16 vCPUs (AMD EPYC).", "PBEsol+U relaxation (52 atoms, 3×3×3 k-mesh, spin-polarised, 7 steps): 41 s on 16 vCPUs (AMD EPYC).", "PBEsol+U single point with band energies, 2 runs (52 atoms, 60 k-points, spin-polarised): 63 s (bands at 38 k-points) and 2.1 min (bands at 106 k-points) on 16 vCPUs (AMD EPYC).", "PBEsol+U DFPT permittivity and Born charges with their ground state (52 atoms, 36 k-points, spin-polarised): 43 min on 16 vCPUs (AMD EPYC).", "phonopy, phonon spectrum and thermal properties from given force constants (26 atoms): 17 s on 4 vCPUs (AMD EPYC).", "phonopy, phonon density of states from given force constants (26 atoms): 7 s on 4 vCPUs (AMD EPYC).", "phonopy, phonon dispersion from given force constants (26 atoms): 2 s on 4 vCPUs (AMD EPYC).", "Together these used 107 vCPU-hours."]}}